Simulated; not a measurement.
{"formula": "GdAl", "space_group": "Pbcm", "property": "Mössbauer parameters", "of": {"nucleus": "155Gd"}, "method": {"name": "r²SCAN", "program": "dft", "known_error": "In our tests its isomer shifts missed 17 measured ones by 0.02 mm/s on average, of a range of 0.7."}, "notes": ["The parameters are for atoms at rest. Velocities are for the γ ray of 86.5 keV. The coupling is eQVzz, for the ground level's tabulated quadrupole moment Q of +1270 mb (Stone, IAEA, INDC(NDS)-0833, 2021). A site's number counts its element's sites in the structure's order.", "The isomer shift is against a source in SmPd₃, from the density at the nucleus by a straight line that is fitted to the measured shifts of 17 sites. Thirteen of those sites are in closely related silicides, and none is in an oxide. In our tests on three metals, Vzz was 0.4 to 1.6 times the measured one.", "Spin–orbit coupling is left out, which can move the gradients at and beside Gd. In our tests it moved some heavy elements' by next to nothing, and Bi's in Bi₂Se₃ by over half.", "The gradients are those of the magnetic state, whose order, uneven filling of the orbitals or slight distortion can give a site a gradient or an asymmetry that the structure's symmetry forbids.", "The remaining notes are on the crystal's structure and ground state.", "r²SCAN can choose the wrong magnetic order in a metal."], "caution": "The crystal's structure or ground state is in some doubt; see the notes after the results.", "values": {"sites": {"Gd1": {"isomer_shift_mm_per_s": 0.3, "quadrupole_coupling_mm_per_s": -3.38, "Vzz_1e21_V_per_m2": -7.69, "asymmetry": 0.29, "Vzz_axis": "towards a neighbouring Al"}, "Gd2": {"isomer_shift_mm_per_s": 0.31, "quadrupole_coupling_mm_per_s": -2.47, "Vzz_1e21_V_per_m2": -5.62, "asymmetry": 0.43, "Vzz_axis": "at 17° to its shortest bond (to Al)"}}, "mean_isomer_shift_mm_per_s": 0.3}, "structure": {"cell": {"a": 5.93, "b": 11.573, "c": 5.637}, "sites": [["Gd", "4d", 0.1087, 0.1672, 0.25], ["Gd", "4d", 0.3442, 0.4811, 0.25], ["Al", "4c", 0.5873, 0.25, 0], ["Al", "4d", 0.1557, 0.9002, 0.25]], "relaxed_in": "r²SCAN", "starting_structure": "a calculated one from the Open Quantum Materials Database"}, "ground_state": {"method": "r²SCAN", "program": "dft", "energy_above_hull_meV_per_atom": 26, "magnetic_order": "ferromagnetic", "kind_of_order_is_decided_in_this_method": false}, "notes_on_the_results": {"notes": ["No hyperfine field is given, since in our tests at Eu and Gd its contact part was 3 to 8 times the whole measured field.", "The remaining notes are on the crystal's structure and ground state.", "The magnetic order is undecided, since the lowest states are too close to rank with confidence."]}, "run_times": {"this_property": ["r²SCAN single point with electric field gradients, 2 runs (16 atoms, spin-polarised): 50 s (216 k-points) and 1.7 min (504 k-points) on 16 vCPUs (AMD EPYC)."]}}